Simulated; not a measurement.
{"formula": "SnMoO4", "space_group": "Cmmm", "property": "dielectric response", "method": {"name": "r²SCAN+U (U = 2.7 eV on Mo) finite displacements for the vibrations and the Born charges, by forces and Berry phases, and HSE06 perturbation theory for the electronic permittivity, at 0 K, in its magnetic order", "program": "dft", "known_error": "In our tests of this method on magnetic insulators in which HSE06 gave a value, most of them with a U, the electronic permittivity was typically 5% from the measured one (12 crystals, whose mean errors reached 10%), and the static one typically 7% (15, many measured at room temperature, whose mean errors reached 21%), but no tested crystal had a moment on a 4d or 5d metal."}, "notes": ["Perturbation theory here doesn't take r²SCAN with spin, so the electronic permittivity is HSE06's, on the same structure.", "HSE06, or a U, can also open a gap in a crystal that is really a metal, and an insulator's response then doesn't apply to it.", "The indices and the reflectance, at normal incidence, hold well below the gap and above the vibrations, and the polarisability is by Clausius and Mossotti's relation. A single permittivity is a mean over directions, and the single index and the reflectance follow from the mean electronic permittivity. The principal indices are listed lowest first, and the birefringence is their spread.", "Tensors have x along a and y in the plane of a and b.", "The listed frequencies are harmonic, at Γ and transverse, with each degenerate set given once. Stability away from Γ wasn't calculated.", "The static permittivity is for a cell that keeps its shape, so it leaves out any part from a piezoelectric strain.", "The remaining notes are on the crystal's structure and ground state.", "Without a U, r²SCAN can turn an insulating oxide or halide with moments into a metal.", "r²SCAN can give a metal moments that are too large, or that the real one lacks, and can choose the wrong order."], "caution": "Some of these results are doubtful; see the notes after them.", "values": {"static_permittivity": 15.2, "electronic_permittivity": 5.09, "ionic_permittivity": 10.1, "refractive_index": 2.26, "principal_refractive_indices": [2.081, 2.203, 2.465], "birefringence": 0.384, "reflectance_below_the_gap": 0.149, "electronic_polarisability_Å3_per_formula_unit": 9.83, "static_permittivity_tensor": [[12.8, 0, 3.9], [0, 17.8, 0], [3.9, 0, 15.0]], "electronic_permittivity_tensor": [[4.44, 0, 0.43], [0, 4.85, 0], [0.43, 0, 5.96]], "born_charges_e": [{"site": "Sn", "mean": 4.7, "tensor": [[5.05, 0, 0], [0, 4.57, 0], [0.46, 0, 4.48]]}, {"site": "Mo", "mean": 5.08, "tensor": [[3.38, 0, 0.95], [0, 5.75, 0], [1.02, 0, 6.12]]}, {"site": "O1", "mean": -2.45, "tensor": [[-1.35, 0, -0.06], [0, -3.9, 0], [-0.19, 0, -2.11]]}, {"site": "O2", "mean": -2.44, "tensor": [[-2.87, 0, -0.42], [0, -1.26, 0], [-0.55, 0, -3.19]]}], "infrared_active_frequencies_cm-1": [162, 255, 265, 292, 313, 453, 514, 536, 604], "permittivity_that_each_adds": [0.22, 2.0, 2.29, 0.13, 0.84, 2.48, 1.47, 0.02, 0.66], "other_optical_frequencies_cm-1": [129, 376, 457, 521, 584, 774], "highest_polar_longitudinal_frequency_cm-1": 767}, "measured": ["Measured on SnMoO4 (P213): highest zone-centre phonon 911 cm⁻¹ (nanostructure, Raman)."], "structure": {"cell": {"a": 6.681, "b": 6.648, "c": 3.196}, "sites": [["Sn", "2a", 0, 0, 0], ["Mo", "2c", 0.5, 0, 0.5], ["O", "4h", 0.1971, 0, 0.5], ["O", "4i", 0, 0.3108, 0]], "relaxed_in": "r²SCAN", "starting_structure": "a calculated one from the Alexandria database"}, "ground_state": {"method": "r²SCAN", "program": "dft", "energy_above_hull_meV_per_atom": 98, "magnetic_order": "ferromagnetic", "kind_of_order_is_decided_in_this_method": false}, "notes_on_the_results": {"notes": ["In r²SCAN the gap is under 0.3 eV, so the crystal was relaxed again in r²SCAN+U, with a U of 2.7 eV on Mo. These results are for that crystal, and the structure that is given is the one from which it began. The new cell is 0.6% larger, with the space group C2/m, and its gap on the k-mesh is 1.20 eV. Any axes, sites and symmetries in these results are that group's.", "Of the 10.1 that the ions add to the mean permittivity, 2.48 comes from the vibration at 453 cm⁻¹ (kinetic energy 76% O and 15% Mo), 2.29 from that at 265 cm⁻¹ (84% O) and 2.00 from that at 255 cm⁻¹ (67% O and 32% Sn). The lowest vibration that adds 0.1 or more is at 162 cm⁻¹ (48% Mo and 43% Sn), and adds 0.22. The polar vibrations' mean frequency, weighted by what each adds and taken over inverse squares, is 316 cm⁻¹.", "The lowest optical vibration's kinetic energy is 100% O, and the highest one's 100% O.", "The crystal has no gap in r²SCAN, and a separate run found one of 1.05 eV in HSE06. That gap is from a start with the d or f orbitals filled another way, which ends 5 meV per atom below the usual start, with no atom moved. That gap is without spin–orbit coupling, which could narrow or close it. A run from such a start needn't keep the magnetic order.", "Where the gap without exact exchange is narrow or closed, as it is here, HSE06's electronic permittivity can be far off.", "For comparison, the crystal was relaxed again and calculated wholly in PBEsol, with a U of 4.38 eV on Mo. Against the new cell's, its volume there is 0.1% smaller. Its gap on the k-mesh is then 1.15 eV. That gives a mean electronic permittivity of 5.64 and a static one of 15.7, with the lowest vibration at 121 cm⁻¹. That relaxation, and any run in PBEsol with phonons or Berry phases, count in this record's times, but not in its values.", "The remaining notes are on the crystal's structure and ground state.", "Learned potentials relaxed some other structures of this formula and put them higher, and DFT didn't calculate them, so one may still be lower.", "The magnetic order is undecided, since the lowest states are too close to rank with confidence."]}, "run_times": {"this_property": ["r²SCAN+U single point, 6 runs (6 atoms, spin-polarised): from 5 s (64 k-points, light settings) to 10 s (128 k-points) on 4 vCPUs, summing to 46 s.", "r²SCAN+U search for the lowest filling of the orbitals, 3 runs (6 atoms, spin-polarised, light settings): from 4 s (36 k-points) to 53 s (45 k-points) on 4 vCPUs (AMD EPYC), summing to 70 s.", "r²SCAN+U relaxation, 2 runs (6 atoms, spin-polarised): 15 s (128 k-points, 6 steps) and 24 s (252 k-points, 7 steps) on 4 vCPUs (AMD EPYC).", "r²SCAN+U relaxation, 2 runs (6 atoms, spin-polarised): 14 s (252 k-points, 5 steps) and 14 s (512 k-points, 2 steps) on 16 vCPUs.", "r²SCAN+U single point with band energies (6 atoms, 512 k-points, bands at 215 k-points, spin-polarised): 9 s on 16 vCPUs (AMD EPYC).", "r²SCAN+U single point with band energies (6 atoms, 512 k-points, bands at 53 k-points, spin-polarised): 18 s on 4 vCPUs (AMD EPYC).", "r²SCAN+U finite-difference Γ-point phonons with their ground state (6 atoms, 300 k-points, spin-polarised): 54 s on 16 vCPUs (AMD EPYC).", "r²SCAN+U single point with Berry-phase polarisation, 12 runs (6 atoms, 768 k-points, spin-polarised): 8 to 63 s each on 16 vCPUs, summing to 4.2 min.", "HSE06 single point (6 atoms, 128 k-points, spin-polarised): 75 s on 16 vCPUs (AMD EPYC).", "HSE06 DFPT permittivity and Born charges with their ground state (6 atoms, 128 k-points, further k-points of its own for the field's response, spin-polarised): 2.3 min on 16 vCPUs (AMD EPYC).", "PBEsol+U single point, 4 runs (6 atoms, spin-polarised): from 6 s to 7 s (both of those: 128 k-points) on 4 vCPUs (AMD EPYC), summing to 25 s.", "PBEsol+U search for the lowest filling of the orbitals, 2 runs (6 atoms, 36 k-points, spin-polarised, light settings): 3 to 12 s each on 4 vCPUs (AMD EPYC).", "PBEsol+U relaxation (6 atoms, 128 k-points, spin-polarised, 9 steps): 25 s on 4 vCPUs (Intel Xeon).", "PBEsol+U relaxation (6 atoms, 512 k-points, spin-polarised, 3 steps): 13 s on 16 vCPUs (AMD EPYC).", "PBEsol+U single point with band energies, 3 runs (6 atoms, 512 k-points, spin-polarised): from 14 s (bands at 15 k-points) to 36 s (bands at 215 k-points) on 4 vCPUs, summing to 67 s.", "PBEsol+U DFPT Γ-point phonons, permittivity and Born charges with their ground state (6 atoms, 300 k-points, further k-points of its own for the field's response, spin-polarised): 50 s on 16 vCPUs (Intel Xeon).", "Together these used 3.1 vCPU-hours."]}}